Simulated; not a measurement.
{"formula": "Ba5Hg2Sb4O2", "space_group": "C2/m", "property": "relaxed structure and formation energy", "method": {"name": "r²SCAN+rVV10", "program": "our DFT code"}, "notes": ["A learned potential took the relaxation's first steps, and DFT finished it. No distortion of lower symmetry was looked for, except any that an order of spins or orbitals brings, so the crystal may be unstable against one.", "The values with spin–orbit coupling rest on a further run, with no atom moved. All the others leave it out. In our tests on six compounds, our DFT code and VASP differed by 0.01 eV per atom on average in the coupling's effect on the formation energy.", "The hull is built from a list of measured and predicted phases of these elements, in the same method. Most of those were relaxed by a learned potential and then loosely by DFT, which in a few left the potential's cell as it was.", "A label such as Ba1 counts that element's sites, in the structure's order.", "Our list of phases has no other structure of this formula, so none was compared."], "caution": "Some of these results are doubtful; see the notes after them.", "structure": {"cell": {"a": 17.016, "b": 5.003, "c": 12.271, "beta": 133.32}, "sites": [["Ba", "2a", 0, 0, 0], ["Ba", "4i", 0.0335, 0, 0.7096], ["Ba", "4i", 0.3042, 0, 0.6502], ["Hg", "4i", 0.2591, 0, 0.1272], ["Sb", "4i", 0.3658, 0, 0.0134], ["Sb", "4i", 0.3925, 0, 0.4388], ["O", "4i", 0.1258, 0, 0.3097]], "relaxed_in": "r²SCAN+rVV10", "before_relaxation": {"source": "a calculated one, made by putting other elements into a structure from the Materials Project or the Crystallography Open Database and relaxing it with the learned potential PET-OMat", "space_group": "C2/m", "cell": {"a": 17.482, "b": 4.999, "c": 12.456, "beta": 132.53}, "sites": [["Ba", "2a", 0, 0, 0], ["Ba", "4i", 0.0285, 0, 0.7069], ["Ba", "4i", 0.299, 0, 0.6496], ["Hg", "4i", 0.2596, 0, 0.126], ["Sb", "4i", 0.3652, 0, 0.0088], ["Sb", "4i", 0.3942, 0, 0.4362], ["O", "4i", 0.1282, 0, 0.3114]]}}, "values": {"formation_energy_eV_per_atom": -1.516, "energy_above_hull_meV_per_atom": 0, "cohesive_energy_eV_per_atom": 3.78, "band_gap_eV": 0.0, "states_at_fermi_level_per_eV_per_atom": 0.08, "unenhanced_sommerfeld_coefficient_mJ_per_K2_per_mol_of_atoms": 0.19, "density_g_per_cm3": 7.02, "volume_Å3_per_atom": 29.23, "magnetic_order": "none", "formation_energy_with_spin_orbit_eV_per_atom": -1.528, "band_gap_with_spin_orbit_eV": 0.0, "states_at_fermi_level_with_spin_orbit_per_eV_per_atom": 0.09, "dimensions_of_bonding": 3, "is_polar": false, "nearest_neighbours_Å": {"Ba–O": 2.55, "Hg–Sb": 2.8}, "neighbours": {"Ba1": "2 O at 2.80 Å (180° apart), 4 Sb at 3.47 Å and 2 Hg at 3.53 Å", "Ba2": "1 O at 2.55 Å, 6 Sb (2 at 3.48, 2 at 3.57 and 2 at 3.78 Å) and 3 Hg (2 at 3.61 and 1 at 3.74 Å) [1 more Sb at 4.12 Å]", "Ba3": "3 O (2 at 2.67 and 1 at 3.04 Å, the nearest two 139° apart), 4 Sb (2 at 3.69, 1 at 3.79 and 1 at 3.81 Å) and 2 Ba at 3.73 Å [1 more Sb at 4.09 Å]", "Hg": "4 Sb (1 at 2.80 and 3 at 2.95 Å) and 3 Ba (1 at 3.53 and 2 at 3.61 Å)", "Sb1": "3 Hg at 2.95 Å and 5 Ba (2 at 3.47, 2 at 3.57 and 1 at 3.81 Å) [2 more Ba at 4.09 to 4.12 Å]", "Sb2": "1 Hg at 2.80 Å, 1 Sb at 2.85 Å (Hg–Sb–Sb 105°) and 7 Ba at 3.48 to 3.79 Å", "O": "5 Ba at 2.55 to 3.04 Å"}, "shortest_distances_of_other_pairs_Å": {"Hg–Hg": 3.84}, "lowest_mixture_of_other_formulas": [{"formula": "Ba3Hg2Sb4", "space_group": "C2/m", "share_of_atoms": 0.692, "formation_energy_eV_per_atom": -0.904, "structure_is_by_analogy": true}, {"formula": "BaO", "space_group": "Fm-3m", "share_of_atoms": 0.308, "formation_energy_eV_per_atom": -2.831, "structure_is_from": "the Materials Project"}], "energy_above_that_mixture_meV_per_atom": -19}, "notes_on_the_results": {"notes": ["The states at the Fermi level are averaged over about 0.1 eV. Its bands overlap so little that this average may be what gives it most of them, so they and the Sommerfeld coefficient are only rough.", "Through its 2 O, Ba1 shares corners with 8 Ba (Ba–O–Ba 95 to 167°). Through its 1 O, Ba2 shares corners with 4 Ba (Ba–O–Ba 96 to 109°). Through its 3 O, Ba3 shares edges with 2 Ba, and corners with 8 Ba (Ba–O–Ba 95 to 167°). That count leaves out Hg and Sb.", "The formation energy is relative to bcc Ba, solid Hg, rhombohedral Sb and O₂ molecules.", "The relaxed crystal is itself among the listed phases, one built by analogy with a form of Ba₅Cd₂Sb₄O₂.", "No moments survive from a start with parallel spins.", "It has no gap, as the valence and conduction bands overlap, by at least 0.09 eV.", "With spin–orbit coupling it has no gap, as the valence and conduction bands overlap by at least 0.11 eV. Without it there is none, as they overlap by at least 0.09 eV. The two overlaps come from different k-points, so a change in them needn't all be the coupling's.", "Its bands, in r²SCAN+rVV10, touch or overlap only slightly, and that functional can close a real gap."], "on_the_method": {"known_error": "On compounds with a large volume per atom in our tests, it missed measured formation enthalpies by 0.06 eV per atom and volumes by 1.7% on average. Its competing phases and elements may have used any of our builds. Put on one zero, their energies agreed within 0.13 meV per atom in nine of ten, but about one magnetic run in fifty ended in another state."}}, "run_times": {"relaxation_and_ground_state": ["The learned potential PET-MAD, first guess at the structure, which DFT may not use (13 atoms): 11 s on 4 vCPUs (Intel Xeon).", "Our DFT code, r²SCAN+rVV10 single point (13 atoms, 24 k-points, spin-polarised): 37 s on 4 vCPUs (Intel Xeon).", "Our DFT code, r²SCAN+rVV10 single point, 3 runs (13 atoms): from 7 s (81 k-points, light settings) to 18 s (81 k-points, spin-polarised, light settings) on 16 vCPUs, summing to 39 s.", "Our DFT code, r²SCAN+rVV10 relaxation (13 atoms, 120 k-points, 8 steps): 25 s on 16 vCPUs (AMD EPYC).", "Our DFT code, r²SCAN+rVV10 single point with band energies, 3 runs (13 atoms, 144 k-points): from 9 s (bands at 25 k-points) to 21 s (bands at 182 k-points) on 16 vCPUs (AMD EPYC), summing to 39 s.", "Our DFT code, r²SCAN+rVV10 single point with density of states (13 atoms, 60 k-points, 480-point k-mesh for the density of states): 34 s on 16 vCPUs (Intel Xeon).", "Our DFT code, r²SCAN+rVV10+SOC single point with density of states (13 atoms, 60 k-points, 480-point k-mesh for the density of states): 2.4 min on 16 vCPUs (Intel Xeon).", "Our DFT code, r²SCAN+rVV10+SOC single point with band energies (13 atoms, 60 k-points, bands at 11 k-points): 16 s on 16 vCPUs (AMD EPYC).", "Together these used 82 vCPU-minutes."]}}